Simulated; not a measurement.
{"formula": "Li4IrTcO6", "space_group": "C2", "property": "Mössbauer parameters", "of": {"nucleus": "193Ir"}, "method": {"name": "r²SCAN", "program": "dft", "known_error": "These runs use the DFT code's usual PAW data, as the ground state did."}, "notes": ["The hyperfine field rests on the calculated magnetic order, leaves out its orbital and dipolar parts, which can be as large, and isn't given as a value. It has hardly been tested at this nucleus, and may be several times off.", "Spin–orbit coupling is left out, which can move the gradients at and beside Ir. In our tests it moved some heavy elements' by next to nothing, and Bi's in Bi₂Se₃ by over half.", "The gradients are those of the magnetic state, whose order, uneven filling of the orbitals or slight distortion can give a site a gradient or an asymmetry that the structure's symmetry forbids.", "The remaining notes are on the crystal's structure and ground state.", "r²SCAN can choose the wrong magnetic order, or give one to a crystal that really has none."], "caution": "The crystal's structure or ground state is in some doubt; see the notes after the results.", "values": {"sites": {"Ir": {"isomer_shift_mm_per_s": -1.16, "quadrupole_splitting_mm_per_s": -4.15, "Vzz_1e21_V_per_m2": -26.7, "asymmetry": 0.22, "Vzz_axis": "towards a neighbouring O", "contact_hyperfine_field_T": null}}}, "structure": {"cell": {"a": 5.195, "b": 8.422, "c": 5.207, "beta": 110.11}, "sites": [["Li", "2a", 0, 0, 0], ["Li", "2a", 0, 0.3278, 0], ["Li", "2a", 0, 0.656, 0], ["Li", "2b", 0, 0.4967, 0.5], ["Ir", "2b", 0, 0.149, 0.5], ["Tc", "2b", 0, 0.8432, 0.5], ["O", "4c", 0.241, 0.6685, 0.7242], ["O", "4c", 0.2468, 0.4915, 0.2367], ["O", "4c", 0.2496, 0.3216, 0.7228]], "relaxed_in": "r²SCAN", "starting_structure": "a calculated one from the Open Quantum Materials Database"}, "ground_state": {"method": "r²SCAN", "program": "dft", "energy_above_hull_meV_per_atom": 9, "magnetic_order": "ferromagnetic", "kind_of_order_is_decided_in_this_method": false}, "notes_on_the_results": {"notes": ["The parameters are for atoms at rest. Velocities are for the γ ray of 73 keV. The splitting has the sign of eQVzz, for the ground level's tabulated quadrupole moment Q of +751 mb (Stone, IAEA, INDC(NDS)-0833, 2021).", "At Ir the calculation gives a contact hyperfine field of +26.9 T, counted as positive along the crystal's net spin moment.", "By Löwdin's projections in the DFT code, Ir's d orbitals hold 7.18 electrons, and dxy + dx²−y² − (dxz + dyz)/2 − dz² is −0.40, with z along the axis of Vzz. These counts move charge from anions to cations, so they compare only between sites with like neighbours, and to about 0.03 electron. A positive imbalance makes Vzz more positive, but uneven p orbitals, which aren't counted, often outweigh it.", "The isomer shift is against Ir metal, from the density at the nucleus by a straight line that is fitted to the measured shifts of 7 sites. So few sites make the known error itself unsure, and five of them are complex ions, which we calculated in salts of our own choice.", "The remaining notes are on the crystal's structure and ground state.", "The magnetic order is undecided, since the lowest states are too close to rank with confidence.", "The gap depends on the order: in r²SCAN and on the same k-points, another state, with opposed spins and no net moment, has a gap that is 0.14 eV wider.", "Without a U, the gap in r²SCAN of a compound with moments on an open d shell can be several times too narrow."]}, "run_times": {"this_property": ["r²SCAN single point with electric field gradients (12 atoms, 392 k-points, spin-polarised): 70 s on 4 vCPUs (Intel Xeon).", "r²SCAN single point (12 atoms, 392 k-points, spin-polarised): 33 s on 16 vCPUs (Intel Xeon).", "Together these used 13 vCPU-minutes."]}}